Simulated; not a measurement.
{"film": "amorphous In–Ga–Zn oxide (In:Ga:Zn = 4:1:1)", "defect": "one added H", "series": "Added H atoms in amorphous In–Ga–Zn oxide (In:Ga:Zn = 4:1:1), from site to site", "method": "Plane-wave PAW DFT in our DFT code, at the one k-point (¼, ¼, ¼) and at the film's own fixed lattice. r²SCAN found the structures, with the middle of a smooth cutoff at 330 eV in the searches and then at 540 eV. HSE06, DD-PBE0 and HISS are single points at those structures, at 510 eV. DD-PBE0 has 1/ε∞ = 0.257 of exact exchange, by the film's calculated ε∞, and HISS is a double range-separated hybrid. An even number of electrons was relaxed without spin, and then tested for a lower magnetic state in r²SCAN, but in the hybrids only at saddles with a narrow gap. \"HSE06, relaxed\" is no single point, but has each structure converged again in HSE06. At each charge DFT relaxed starting structures about the site, and for a full shell that stayed there a learned potential proposed more. The lowest form at the site was taken, which needn't be the lowest in the cell. Where hops were searched, it then settled, step by step, into any lower minimum that it reaches with its electrons kept, either over less than 0.2 eV or, if that minimum is no hop away, by a way no higher than its lowest hop. Values are for the settled form unless they say otherwise. H was searched throughout one sphere, of radius 3.5 Å about an O, so its forms lie at different places. At +1 it's a hydroxyl. At −1 it was searched as H⁻ on metal, and separately as a hydroxyl beside two electrons that metals trap within 4.2 Å of the H, and a level takes the lower of those in each method unless it says otherwise. That second search mostly began by drawing two metals together as the O between them made way. It had no learned potential, hops or settling, so how fast its form arises is unknown, and charge 0 wasn't started from it. A hop moves an O or H by over 1.5 Å to another site, or changes what an H is bonded to. It keeps any trapped electrons at every minimum and saddle on its way, and in r²SCAN has a barrier back of at least 0.15 eV. Its barrier is r²SCAN's highest saddle over the start, with no zero-point energy or correction for images. Where it has several, those within 0.1 eV of that one were tested too, and some lower ones, as where its prefactor is large. Its rate adds the waiting time over any of them that lengthens the wait by a quarter or more in some method. An untested one may still be the slowest. A rate is along that one way, and counts no time in any minimum but the start. A hop's end may fall further. A single hop may be undone, so these aren't the activation energies of diffusion. Climbing-image nudged elastic bands (NEBs) ran towards the likeliest neighbouring minima. A saddle was sought at each hump, and any that converged was relaxed down both sides, until saddles, or NEBs with no hump, joined the two ends, or a few rounds had run. The lowest hops found are given, with each sort of end in turn. Rates are from harmonic transition-state theory with quantum modes and no thermal expansion, times Skodje and Truhlar's tunnelling factor for a parabolic barrier. A prefactor is one saddle's rate divided by exp(−barrier/kT), so it includes the zero-point energy, which the barrier leaves out. Every method's rate has r²SCAN's prefactor, in which any other mode within 15 cm⁻¹ of zero counts as 15. The modes are the whole cell's, at the lower cutoff. Structures and charges are r²SCAN's. In, Ga and Zn count as bonded to O within 2.65, 2.35 and 2.5 Å, and to H within 2.45, 2.2 and 2.25. A bond to O is broken or made if it passes that by 0.15 Å on both sides. Coordinates are in Å from the O, the vacant site, the H or the middle of two H.", "film's_making": "The film is modelled by 7 cubic, periodic and stoichiometric cells of 174 atoms, with no surface and no hydrogen of their own. A learned potential cooled each from a melt, at 10 K/ps from 1,900 to 700 K, at no pressure. 1 more of this film's cells was dropped for beginning to crystallise. r²SCAN relaxed the cells to zero pressure, though a cube keeps a shear stress of about 1 GPa, and aged them: it put a vacancy (neutral, and +2) or a proton at each O, or a hydride beside each metal atom, relaxed, undid that and relaxed again, and kept any form that was over 0.04 eV lower with no O–O or metal–metal bond. A wider search can still find lower ones. A sputtered or ALD film isn't made so, and its structure may differ.", "known_errors": "At 34 sites r²SCAN's search was repeated with twice the effort and another seed. Of their 50 lowest barriers, 37 stayed within 0.05 eV. The rest moved by a median of 24%, and three several-fold, mostly as the defect began in another form. At the full cutoff and with opposite finite differences, 12 hops' r²SCAN prefactors moved by 0.08 of a decade (root mean square; 20%), but the harmonic approximation itself wasn't tested. Converged again in cells eight times as large, in r²SCAN at the lower cutoff, 61 barriers moved by 0.10 eV (root mean square; 12% of their mean), and most where the defect rearranges the film widely. Nine more had saddles whose filled level lay over r²SCAN's conduction edge or within 0.3 eV of it, and at least four of those ionised. Even with their electrons kept at the defect, the nine fell by 25% on average (17% in HSE06 at those structures), and two by over 75%. At the same structures, 31 r²SCAN barriers differed in VASP by 0.05 eV (root mean square; 6%). Against the RPA at the same structures, 36 barriers of defects with H were on average 12% lower in r²SCAN, and 7 to 8% in HSE06 and DD-PBE0, while HISS's scattered by 12%. For 24 of bare vacancies, the root mean square difference was 5% in HSE06 and DD-PBE0, 10% in r²SCAN and 14% in HISS. ", "lab_check": "We found no measurement of single hops in a film, or of H⁻'s, so only H⁺'s long-range diffusion was tested. For H⁺ in crystalline In₂O₃, HSE06's diffusivity at 450 °C was 6 times the measured one, within our bar of 30 times, but its activation energy was 44% (0.21 eV) too high, which misses our bar of 25%. In amorphous InGaZnO₄, HSE06's diffusivity (a geometric mean of eight cells) was off from four measured ones by a factor of 12 (from the logarithms' root mean square), within the bar of 30, being about 12 times too low at 100 °C and 19 times too high at 400. Its activation energy was 54% (0.44 eV) over the slope through those four, which misses the bar of 25%, and the other methods' were 46 to 68% over. The search was widened after the first comparison, in which HSE06 had a factor of 14 and 61%. The four are from one study, by way of a later paper's figure, of films rich in H whose ratio we took to be 1:1:1, and don't lie on one line: deuterium's slope up to 200 °C is 0.89 eV, and H's from 300 °C is 1.29. In crystalline ZnO, where we set no bar as measured slopes disagree, HSE06's diffusivity at 300 °C was about 85 times two measured ones, which traps may lower. Models of films' anneals and transistors' drift that were built on like calculations have missed their tests against measurements.", "cell": {"atoms": "In48 Ga12 Zn12 O102", "side_Å": 13.17, "film's_density_g/cm³": 6.37}, "site": "cell 5, site 157, an O that was chosen at random, apart from its cell's others", "charges": [{"charge": "+1", "start": {"hydrogen_is": "a hydroxyl", "hydrogen": [{"nearest_O_Å": 0.98, "next_O_Å": 1.96, "between_those_O_Å": 2.91, "nearest_O's_metals": "Ga at 1.92 Å (5 O), In at 2.08 Å (5 O)", "Bader_charge_e": 0.62}]}, "search": "17 relaxations at neighbouring places, 21 NEBs and 31 saddles", "hops": [{"hop": "the proton moves to another O", "saddles_on_the_way": 1, "H_moves_Å": [1.85], "film's_change": {"furthest_move": "O by 0.53 Å", "move_over_0.5_Å": "1 O", "bonds_made": "1 In–O"}, "saddle": {"its_unstable_mode_moves_most": "H", "hydrogen": [{"nearest_O_Å": 1.146, "next_O_Å": 1.33, "between_those_O_Å": 2.45, "nearest_O's_metals": "Zn at 1.94 Å (4 O), In at 2.17 Å (5 O), In at 2.29 Å (5 O)", "Bader_charge_e": 0.63}], "atoms_within_3.5_Å_of_the_moving_H_xyz": "H 0.00 0.00 0.00; O -0.80 -0.69 -0.45; O 0.94 0.94 0.12; Zn -0.64 0.48 -1.99; O -1.12 1.99 1.72; Ga 2.46 1.11 -0.96; In -0.31 -2.76 -0.91; In 1.63 1.55 1.94; O 0.98 1.38 -2.45; O -1.07 -1.76 2.28; O 1.51 -0.71 2.63; O -1.64 2.25 -1.46; In -3.05 -1.13 -0.48; In -1.91 0.24 2.72", "imaginary_wavenumber_cm⁻¹": 686}, "end": {"hydrogen_is": "a hydroxyl", "hydrogen": [{"nearest_O_Å": 0.983, "next_O_Å": 1.92, "between_those_O_Å": 2.75, "nearest_O's_metals": "Zn at 1.98 Å (4 O), In at 2.21 Å (5 O), In at 2.26 Å (5 O)", "Bader_charge_e": 0.62}]}, "end_over_the_start_eV": {"r²SCAN": 0.07, "HSE06": 0.13, "DD-PBE0": 0.14, "HISS": 0.23, "HSE06, relaxed": 0.14}, "barrier_eV": {"r²SCAN": 0.37, "HSE06": 0.39, "DD-PBE0": 0.4, "HISS": 0.47, "HSE06, relaxed": 0.39}, "barrier's_range_across_methods": {"eV": 0.1, "percent_of_their_mean": 25}, "zero-point_change_eV": -0.13, "rates": {"100 °C": {"prefactor_THz": 330.0, "log10_of_the_rate_per_second": {"r²SCAN": 9.5, "HSE06": 9.2, "DD-PBE0": 9.1, "HISS": 8.1, "HSE06, relaxed": 9.2}, "range_in_decades": 1.4, "H's_rate_over_D's": 3.8}, "250 °C": {"prefactor_THz": 110.0, "log10_of_the_rate_per_second": {"r²SCAN": 10.5, "HSE06": 10.2, "DD-PBE0": 10.2, "HISS": 9.5, "HSE06, relaxed": 10.2}, "range_in_decades": 1.0, "H's_rate_over_D's": 2.6}, "400 °C": {"prefactor_THz": 59.0, "log10_of_the_rate_per_second": {"r²SCAN": 11.0, "HSE06": 10.8, "DD-PBE0": 10.8, "HISS": 10.2, "HSE06, relaxed": 10.8}, "range_in_decades": 0.8, "H's_rate_over_D's": 2.2}}}, {"hop": "the proton moves to another O", "saddles_on_the_way": 2, "H_moves_Å": [2.05], "film's_change": {"furthest_move": "In by 1.95 Å", "move_over_0.5_Å": "1 In and 1 O", "bonds_broken": "3 In–O", "bonds_made": "4 In–O"}, "saddle": {"its_unstable_mode_moves_most": "H", "hydrogen": [{"nearest_O_Å": 1.18, "next_O_Å": 1.26, "between_those_O_Å": 2.38, "nearest_O's_metals": "Zn at 1.97 Å (4 O), In at 2.18 Å (5 O), In at 2.20 Å (5 O)", "Bader_charge_e": 0.62}], "atoms_within_3.5_Å_of_the_moving_H_xyz": "H 0.00 0.00 0.00; O -0.95 0.03 0.70; O 1.04 -0.52 -0.49; In -0.74 -2.14 0.74; In 2.21 -0.35 1.23; O -1.58 0.17 -2.22; In -2.78 0.19 -0.50; Zn -1.26 1.19 2.27; In 0.16 1.33 -2.77; Zn -0.57 -1.60 -2.65; Ga 2.48 -0.81 -1.78; O 2.36 1.72 1.23; O 1.13 2.65 -1.53; O -0.87 -2.89 -1.24; O 1.32 -2.66 1.60; O 1.00 -0.64 -3.17", "imaginary_wavenumber_cm⁻¹": 856}, "end": {"hydrogen_is": "a hydroxyl", "hydrogen": [{"nearest_O_Å": 0.982, "next_O_Å": 1.88, "between_those_O_Å": 2.59, "nearest_O's_metals": "Zn at 1.97 Å (4 O), In at 2.23 Å (5 O), In at 2.28 Å (5 O)", "Bader_charge_e": 0.61}]}, "end_over_the_start_eV": {"r²SCAN": 0.29, "HSE06": 0.24, "DD-PBE0": 0.24, "HISS": 0.17, "HSE06, relaxed": 0.24}, "barrier_eV": {"r²SCAN": 0.47, "HSE06": 0.48, "DD-PBE0": 0.49, "HISS": 0.54, "HSE06, relaxed": 0.49}, "barrier's_range_across_methods": {"eV": 0.07, "percent_of_their_mean": 15}, "zero-point_change_eV": -0.15, "other_saddles_that_slow_it": [{"over_r²SCAN's_highest_eV": {"r²SCAN": -0.17, "HSE06": -0.16, "DD-PBE0": -0.17, "HISS": -0.19}, "imaginary_wavenumber_cm⁻¹": 69, "zero-point_change_eV": -0.04, "prefactor_THz": {"100 °C": 14.0, "250 °C": 13.0, "400 °C": 12.0}}], "rates": {"100 °C": {"prefactor_THz": 1600.0, "log10_of_the_rate_per_second": {"r²SCAN": 8.7, "HSE06": 8.5, "DD-PBE0": 8.4, "HISS": 7.8, "HSE06, relaxed": 8.4}, "range_in_decades": 0.9, "H's_rate_over_D's": 2.5}, "250 °C": {"prefactor_THz": 520.0, "log10_of_the_rate_per_second": {"r²SCAN": 9.9, "HSE06": 9.8, "DD-PBE0": 9.7, "HISS": 9.3, "HSE06, relaxed": 9.7}, "range_in_decades": 0.6, "H's_rate_over_D's": 1.8}, "400 °C": {"prefactor_THz": 290.0, "log10_of_the_rate_per_second": {"r²SCAN": 10.6, "HSE06": 10.5, "DD-PBE0": 10.4, "HISS": 10.1, "HSE06, relaxed": 10.4}, "range_in_decades": 0.5, "H's_rate_over_D's": 1.5}}, "notes": ["Its rates, and H's over D's (in r²SCAN), count the other saddle given too, while the barrier and the prefactor beside them are those of r²SCAN's highest alone. A height over it is from single points at both saddles, as the search left them, with spin tested only at a narrow gap. Relaxed HSE06 takes HSE06's."]}, {"hop": "the proton moves to another O", "saddles_on_the_way": 2, "H_moves_Å": [1.68], "film's_change": {"furthest_move": "In by 1.81 Å", "move_over_0.5_Å": "1 In and 3 O", "bonds_broken": "5 In–O", "bonds_made": "4 In–O"}, "saddle": {"its_unstable_mode_moves_most": "H", "hydrogen": [{"nearest_O_Å": 1.206, "next_O_Å": 1.26, "between_those_O_Å": 2.44, "nearest_O's_metals": "In at 2.14 Å (5 O), Zn at 2.14 Å (4 O), In at 2.15 Å (5 O)", "Bader_charge_e": 0.61}], "atoms_within_3.5_Å_of_the_moving_H_xyz": "H 0.00 0.00 0.00; O -0.96 0.31 -0.66; O 1.07 -0.52 0.42; Zn -0.39 -1.50 -1.63; O -1.10 0.03 2.08; In 0.35 1.54 -1.83; O 1.12 -0.50 -2.22; In -0.65 -1.95 1.75; In -2.65 0.33 0.66; Ga 2.59 -0.70 -0.79; O -0.80 -2.77 -0.22; In 2.10 -0.16 2.19; O 1.38 2.88 -0.67", "imaginary_wavenumber_cm⁻¹": 943}, "end": {"hydrogen_is": "a hydroxyl", "hydrogen": [{"nearest_O_Å": 0.996, "next_O_Å": 1.81, "between_those_O_Å": 2.72, "nearest_O's_metals": "In at 2.18 Å (5 O), In at 2.20 Å (5 O), Zn at 2.24 Å (4 O)", "Bader_charge_e": 0.61}]}, "end_over_the_start_eV": {"r²SCAN": 0.5, "HSE06": 0.39, "DD-PBE0": 0.39, "HISS": 0.28, "HSE06, relaxed": 0.41}, "barrier_eV": {"r²SCAN": 0.65, "HSE06": 0.62, "DD-PBE0": 0.63, "HISS": 0.62, "HSE06, relaxed": 0.64}, "barrier's_range_across_methods": {"eV": 0.03, "percent_of_their_mean": 5}, "zero-point_change_eV": -0.13, "rates": {"100 °C": {"prefactor_THz": 380.0, "log10_of_the_rate_per_second": {"r²SCAN": 5.8, "HSE06": 6.2, "DD-PBE0": 6.1, "HISS": 6.2, "HSE06, relaxed": 5.9}, "range_in_decades": 0.4, "H's_rate_over_D's": 2.8}, "250 °C": {"prefactor_THz": 140.0, "log10_of_the_rate_per_second": {"r²SCAN": 7.9, "HSE06": 8.2, "DD-PBE0": 8.1, "HISS": 8.2, "HSE06, relaxed": 8.0}, "range_in_decades": 0.3, "H's_rate_over_D's": 2.3}, "400 °C": {"prefactor_THz": 85.0, "log10_of_the_rate_per_second": {"r²SCAN": 9.1, "HSE06": 9.3, "DD-PBE0": 9.2, "HISS": 9.3, "HSE06, relaxed": 9.1}, "range_in_decades": 0.2, "H's_rate_over_D's": 2.0}}}]}, {"charge": "−1", "start": {"hydrogen_is": "H on metal", "hydrogen": [{"nearest_O_Å": 2.693, "its_metals": "In at 1.85 Å (4 O), In at 2.09 Å (5 O)", "Bader_charge_e": -0.46}]}, "search": "22 relaxations at neighbouring places, 11 NEBs and 17 saddles", "ionising": "It can give electrons to the conduction band, as it becomes a hydroxyl. In r²SCAN the lowest such way found has its top 1.37 eV over the start. That is only an upper bound, and has no rate, since the band lies well over its true edge at this k-point. That way is lower than any hop that was found at this charge, so in r²SCAN it would probably ionise first.", "hops": [{"hop": "from H on metal to a hydroxyl", "saddles_on_the_way": 1, "H_moves_Å": [2.23], "film's_change": {"furthest_move": "O by 0.61 Å", "move_over_0.5_Å": "1 O", "bonds_broken": "1 In–O", "bonds_made": "2 In–O"}, "saddle": {"its_unstable_mode_moves_most": "H", "hydrogen": [{"nearest_O_Å": 1.466, "its_metals": "In at 1.79 Å (4 O), Zn at 2.23 Å (5 O)", "Bader_charge_e": -0.04}], "atoms_within_3.5_Å_of_the_moving_H_xyz": "H 0.00 0.00 0.00; O -0.06 -1.41 -0.39; In 1.48 0.45 0.90; Zn -1.39 -0.72 -1.59; Zn -0.73 -2.62 0.94; O -2.74 -1.20 0.09; O 2.77 -1.14 0.13; In -1.04 2.59 1.41; O 1.17 -0.27 2.90; O 0.08 -0.71 -3.13; O -1.72 0.78 2.60; In 1.63 -2.55 -1.10; O -2.60 1.89 0.25; O 0.86 2.43 2.19; Ga -0.64 -0.54 3.31; O -2.32 0.79 -2.45; O 2.49 0.90 -2.27", "imaginary_wavenumber_cm⁻¹": 1234}, "end": {"hydrogen_is": "a hydroxyl", "hydrogen": [{"nearest_O_Å": 0.982, "next_O_Å": 2.55, "between_those_O_Å": 2.86, "nearest_O's_metals": "Zn at 1.98 Å (4 O), Zn at 1.98 Å (5 O), In at 2.26 Å (6 O)", "Bader_charge_e": 0.47}], "trapped_electrons": {"of_the_highest_filled_level": "In with 4 O has 24% (and gains 0.80 e)"}}, "end_over_the_start_eV": {"r²SCAN": 0.76, "HSE06": 0.76, "DD-PBE0": 0.79, "HISS": 0.96, "HSE06, relaxed": 0.76}, "barrier_eV": {"r²SCAN": 1.53, "HSE06": 1.59, "DD-PBE0": 1.61, "HISS": 1.76, "HSE06, relaxed": 1.59}, "barrier's_range_across_methods": {"eV": 0.23, "percent_of_their_mean": 14}, "zero-point_change_eV": -0.06, "rates": {"100 °C": {"prefactor_THz": 510.0, "log10_of_the_rate_per_second": {"HSE06": -6.7, "DD-PBE0": -7.0, "HISS": -9.0, "HSE06, relaxed": -6.8}, "range_in_decades": 2.3, "H's_rate_over_D's": 3.2}, "250 °C": {"prefactor_THz": 210.0, "log10_of_the_rate_per_second": {"HSE06": -1.0, "DD-PBE0": -1.2, "HISS": -2.6, "HSE06, relaxed": -1.0}, "range_in_decades": 1.7, "H's_rate_over_D's": 2.0}, "400 °C": {"prefactor_THz": 160.0, "log10_of_the_rate_per_second": {"HSE06": 2.3, "DD-PBE0": 2.1, "HISS": 1.0, "HSE06, relaxed": 2.3}, "range_in_decades": 1.3, "H's_rate_over_D's": 1.7}}, "notes": ["At the saddle, in r²SCAN, the highest filled level lies over the conduction edge or within 0.3 eV of it, so in a larger cell the band may take its electrons.", "At the end, in r²SCAN, HSE06 and relaxed HSE06, the highest filled level lies over the conduction edge or within 0.3 eV of it, so in a larger cell the band may take its electrons."]}]}], "note_on_the_runs": "A run of rough relaxations has up to four, with the time of all and the steps of the longest.", "run_times": ["rough r²SCAN relaxations of a search, in our DFT code, 11 runs (175 atoms): 126 to 498 s each on 8 vCPUs (AMD EPYC).", "rough r²SCAN bands, with their saddles and descents, in our DFT code, 32 runs (175 atoms): 452 to 3,112 s each on 8 vCPUs (AMD EPYC).", "r²SCAN saddle search and single point, in our DFT code, 5 runs (175 atoms): 281 to 402 s each on 8 vCPUs (AMD EPYC).", "single points in HSE06, DD-PBE0, HISS, with the search for lower states, in our DFT code, 8 runs (175 atoms): 53 to 117 s each on one H200.", "HSE06 saddle search and single point, in our DFT code, 4 runs (175 atoms): 31 to 38 s each on one H200.", "r²SCAN relaxation and single point, in our DFT code, 4 runs (175 atoms): 253 to 343 s each on 8 vCPUs (AMD EPYC).", "HSE06 relaxation and single point, in our DFT code, 4 runs (175 atoms): 22 to 29 s each on one H200.", "the whole cell's rough r²SCAN force constants, by finite differences, in our DFT code, 6 runs (175 atoms): 186 to 291 s each on one H200.", "the whole cell's rough r²SCAN force constants, by finite differences, in our DFT code (175 atoms): 218 s on one H100.", "single points in r²SCAN, HSE06, DD-PBE0, HISS, with the search for lower states, in our DFT code, 2 runs (175 atoms): 44 to 47 s each on one H100."]}